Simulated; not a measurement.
{"formula": "BiCu3S3", "space_group": "P2_12_12_1", "property": "the optical frequencies, with the atoms that move in each", "method": {"name": "lattice dynamics at Γ, starting from the crystal as relaxed in HSE06+D3", "program": "our DFT code", "run_in": "HSE06+D3", "as_run": ["Our DFT code calculated the vibrations at Γ by perturbation theory in HSE06+D3, for the relaxed crystal. The force constants come from a coarser k-mesh than usual, and are corrected by the change that r²SCAN shows between the two."], "in_general": "The harmonic frequencies at the zone centre of the primitive cell are calculated in the ground state's own method and magnetic order, for a metal or an insulator. They leave out the longitudinal shift, anharmonicity and the rest of the zone, so they can't show that a crystal is stable. Against 15 or more crystals' measurements, r²SCAN's and HSE06's highest frequency was typically 2 or 3% off, more if soft. Our DFT code gives the force constants, or VASP the forces on displaced atoms, from which our own scripts take them. The scripts impose the crystal's symmetry and the acoustic sum rule, and find the modes."}, "notes": ["Our DFT code calculated the vibrations at Γ by perturbation theory in HSE06+D3, for the relaxed crystal. The force constants come from a coarser k-mesh than usual, and are corrected by the change that r²SCAN shows between the two."], "values": {"lowest_optical_vibration_at_Γ_in_cm⁻¹": 28, "highest_vibration_at_Γ_without_the_longitudinal_shift_in_cm⁻¹": 367}, "structure": {"cell": {"a": 6.406, "b": 7.436, "c": 10.409}, "sites": [["Bi", "4a", 0.1026, 0.1735, 0.2565], ["Cu", "4a", -0.005, 0.5627, 0.5471], ["Cu", "4a", 0.0343, 0.2077, 0.6061], ["Cu", "4a", 0.1223, 0.3876, 0.9226], ["S", "4a", 0.1142, 0.8203, 0.427], ["S", "4a", 0.1198, 0.8277, 0.0705], ["S", "4a", 0.1438, 0.5529, 0.743]], "relaxed_in": "HSE06+D3", "starting_structure": "a measured one from the Crystallography Open Database"}, "notes_on_the_results": {"notes": ["Optical vibrations at Γ in cm⁻¹, each with the element that has the largest share of its kinetic energy: 28 (49% Bi), 37 (93% Cu), 39 (70% Cu), 44 (77% Cu), 44 (75% Bi), 50 (55% Cu), 51 (72% Bi), 51 (73% Bi), 53 (72% Bi), 55 (64% Cu), 56 (50% Cu), 58 (72% Cu), 60 (77% Cu), 65 (52% Cu), 68 (83% Cu), 70 (85% Cu), 71 (47% Cu), 74 (77% Cu), 75 (57% Cu), 79 (54% Cu), 80 (51% Bi), 80 (69% Cu), 81 (74% Cu), 83 (61% Cu), 84 (57% Cu), 89 (61% Cu), 89 (43% Bi), 94 (90% Cu), 97 (77% Cu), 97 (86% Cu), 97 (73% Cu), 108 (73% Cu), 109 (92% Cu), 114 (73% Cu), 117 (79% Cu), 135 (82% Cu), 135 (72% Cu), 140 (79% Cu), 141 (62% Cu), 144 (82% Cu), 152 (81% Cu), 159 (87% Cu), 160 (72% Cu), 167 (65% Cu), 169 (81% Cu), 213 (67% S), 218 (80% S), 223 (68% S), 225 (78% S), 230 (73% S), 232 (67% S), 233 (79% S), 242 (69% S), 245 (73% S), 245 (68% S), 254 (75% S), 255 (74% S), 270 (83% S), 272 (85% S), 272 (85% S), 278 (90% S), 283 (90% S), 286 (86% S), 290 (91% S), 295 (89% S), 315 (90% S), 316 (83% S), 318 (87% S), 327 (83% S), 333 (93% S), 337 (84% S), 337 (91% S), 341 (91% S), 341 (93% S), 343 (88% S), 345 (85% S), 351 (90% S), 360 (84% S), 362 (85% S), 364 (85% S), 367 (81% S). In a polar crystal these are the transverse frequencies.", "Each element's frequency in cm⁻¹, if one of its atoms moved in every primitive cell, all in step, with the other atoms held, as a root mean square over sites and directions: Bi 101, Cu 145 and S 275. The root mean square of all the frequencies at Γ, with the three acoustic ones as zero, is 207 cm⁻¹."]}, "run_times": {"this_calculation": ["Our DFT code, HSE06+D3 DFPT Γ-point phonons with their ground state (28 atoms, 8 k-points): 25 min on 16 vCPUs (Intel Xeon).", "Our DFT code, r²SCAN DFPT Γ-point phonons with their ground state, 2 runs (28 atoms): 52 s (8 k-points) and 2.9 min (48 k-points) on 16 vCPUs (AMD EPYC).", "Together these used 7.7 vCPU-hours."]}}